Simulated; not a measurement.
{"formula": "Ti6GaC3", "space_group": "P2_1/m", "property": "magnetic ground state among collinear orders", "method": {"name": "r²SCAN", "program": "dft", "known_error": "On metals with no moment on V to Ni or in an f shell in our tests, it told rightly whether a magnet has a net moment or is an antiferromagnet in 4 of 7, gave moments to 7 of 18 that have no magnetic order, and made weak magnets' moments several times too large. Its competing phases and elements may have used any of our builds. Put on one zero, their energies agreed within 0.13 meV per atom in nine of ten, but about one magnetic run in fifty ended in another state."}, "notes": ["The moments are spins alone, and a site's is that within a sphere whose radius is about 0.4 of its atom's shortest bond.", "A label such as Ti2 counts that element's sites, in the structure's order.", "The polarisation is averaged over about 0.1 eV."], "caution": "Some of these results are doubtful; see the notes after them.", "structure": {"cell": {"a": 8.971, "b": 3.061, "c": 9.833, "beta": 103.33}, "sites": [["Ti", "2e", 0.024, 0.25, 0.1293], ["Ti", "2e", 0.1776, 0.25, 0.7445], ["Ti", "2e", 0.3075, 0.25, 0.2918], ["Ti", "2e", 0.4212, 0.25, 0.5858], ["Ti", "2e", 0.7081, 0.25, 0.9727], ["Ti", "2e", 0.8823, 0.25, 0.5409], ["Ga", "2e", 0.5485, 0.25, 0.1737], ["C", "2e", 0.1326, 0.25, 0.9487], ["C", "2e", 0.6522, 0.25, 0.5635], ["C", "2e", 0.9808, 0.25, 0.3475]], "relaxed_in": "r²SCAN", "starting_structure": "a calculated one from the Alexandria database"}, "values": {"magnetic_order": "ferromagnetic", "kind_of_order_is_decided_in_this_method": false, "net_moment_μB_per_formula_unit": 0.44, "magnetisation_T": 0.039, "site_moments_μB": {"Ti2": 0.09, "Ti4": 0.07}, "spin_polarisation_at_fermi_level_percent": 8, "list_of_orders": [{"order": "parallel spins", "energy_meV_per_magnetic_atom": 0}, {"order": "no moments", "energy_meV_per_magnetic_atom": 4.6}]}, "ground_state": {"method": "r²SCAN", "program": "dft", "energy_above_hull_meV_per_atom": 106}, "notes_on_the_results": {"notes": ["By their coarse meshes of k-points, the list's energies can be several meV off.", "The magnetic order is undecided, since a rougher run with opposed spins, which are slight within the atomic spheres, ended near or below parallel spins and wasn't followed up. The values are for the lowest of the other states. DFT often gives a metal weak moments that the real one lacks, so this one's may not be real.", "No state is clearly lower than this one, of those found from seven collinear starts. The list's distances and energies, per magnetic atom, are from rougher runs with fewer k-points, on the structure relaxed from parallel spins. With the two compared states relaxed and with the full k-points, the best other state lies 4.3 meV per magnetic atom higher. One rougher run, whose opposed spins are slight within the atomic spheres, ended 2.7 meV per magnetic atom above parallel spins, and isn't counted among the other states. So parallel spins may lead by less or not at all. The atoms that count as magnetic here are 1/3 of the Ti."]}}